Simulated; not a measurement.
{"formula": "Ca2YAgTe4", "space_group": "P2/m", "property": "band gap", "method": {"name": "HSE06, without phonons or spin–orbit coupling, but for the values that name the coupling", "program": "dft", "known_error": "In our tests on 80 compounds of Cu or Ag, HSE06 missed the measured gap by 0.35 eV on average, and was usually too narrow."}, "notes": ["The change that spin–orbit coupling makes to the gap is from HSE06 made self-consistent with it.", "Coordinates of k are in the reciprocal axes of the conventional cell."], "structure": {"cell": {"a": 7.625, "b": 4.421, "c": 7.646, "beta": 109.69}, "sites": [["Ag", "1a", 0, 0, 0], ["Ca", "1e", 0.5, 0.5, 0], ["Ca", "1g", 0.5, 0, 0.5], ["Y", "1f", 0, 0.5, 0.5], ["Te", "2m", 0.2437, 0, 0.7455], ["Te", "2n", 0.2371, 0.5, 0.2452]], "relaxed_in": "r²SCAN+rVV10", "starting_structure": "a calculated one from the Alexandria database"}, "values": {"band_gap_eV": 1.13, "gap_type": "indirect", "valence_top_at": "zone-boundary point k = (0, 0, 0.5)", "conduction_bottom_at": "Γ", "least_direct_gap_eV": 1.51, "least_direct_gap_at": "Γ", "band_gap_with_spin_orbit_eV": 1.04, "least_direct_gap_with_spin_orbit_eV": 1.21}, "ground_state": {"method": "r²SCAN+rVV10", "program": "dft", "energy_above_hull_meV_per_atom": 62, "band_gap_eV": 0.71, "band_gap_with_spin_orbit_eV": 0.64, "magnetic_order": "none"}, "run_times": {"this_property": ["HSE06 single point with band energies (8 atoms, 54 k-points, bands at 6 k-points): 19 s on 16 vCPUs (AMD EPYC).", "HSE06 single point, 2 runs (8 atoms): 9 s (16 k-points) and 18 s (54 k-points) on 16 vCPUs (AMD EPYC).", "HSE06+SOC single point (8 atoms, 16 k-points): 56 s on 16 vCPUs (AMD EPYC).", "Together these used 27 vCPU-minutes."]}}